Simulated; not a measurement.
{"formula": "PrCo3Ga2", "space_group": "P6/mmm", "property": "relaxed structure and formation energy", "method": {"name": "r²SCAN", "program": "our DFT code", "known_error": "On magnetic metals in our tests, it missed measured formation enthalpies by 0.08 eV per atom and volumes by 2% on average. Its competing phases and elements may have used any of our builds. Put on one zero, their energies agreed within 0.13 meV per atom in nine of ten, but about one magnetic run in fifty ended in another state."}, "notes": ["A learned potential took the relaxation's first steps, and DFT finished it. No distortion of lower symmetry was looked for, except any that an order of spins or orbitals brings, so the crystal may be unstable against one.", "The hull is built from a list of measured and predicted phases of these elements, in the same method. Most of those were relaxed by a learned potential and then loosely by DFT, which in a few left the potential's cell as it was.", "The states at the Fermi level are averaged over about 0.1 eV.", "A label such as Pr1 counts that element's sites, in the structure's order.", "The formation energy is relative to double hcp Pr, ferromagnetic fcc Co (lower in r²SCAN than its usual form) and α-Ga.", "Pr is calculated as trivalent, with its 4f electrons held in the core, so their moment and levels are left out. Its PAW file is pslibrary's, regenerated with an added f projector that was set by agreement with VASP.", "Holding 4f in the core leaves false steps in formation energy from one lanthanide to the next. The energy above the hull mostly cancels these steps. r²SCAN puts the magnetic metals Cr, Fe and Co too low in energy beside many of their compounds, so one that has been made can seem unstable, most of all where that element is among its competing phases. In our tests, the formation energies of CoSb, Co₂P, Zr₂Co, HfCo₂, FeGe, FeSi and Cr₃Si lay about 0.1 to 0.2 eV per atom above measured ones, but those of Pt's alloys with Cr or Fe (CrPt₃, FePt, FePt₃ and Fe₃Pt) lay about as far below. A frozen 4f shell overstates the lanthanides' contraction.", "r²SCAN can give a metal moments that are too large, or that the real one lacks, and can choose the wrong order."], "structure": {"cell": {"a": 8.956, "c": 4.017}, "sites": [["Pr", "1a", 0, 0, 0], ["Pr", "2d", "1/3", "2/3", 0.5], ["Co", "3f", 0.5, 0, 0], ["Co", "6l", 0.1833, 0.3666, 0], ["Ga", "6k", 0.3061, 0, 0.5]], "relaxed_in": "r²SCAN", "before_relaxation": {"source": "a calculated one from the Materials Project", "space_group": "P6/mmm", "cell": {"a": 9.172, "c": 3.825}, "sites": [["Pr", "1a", 0, 0, 0], ["Pr", "2d", "1/3", "2/3", 0.5], ["Co", "3f", 0.5, 0, 0], ["Co", "6l", 0.1825, 0.365, 0], ["Ga", "6k", 0.3171, 0, 0.5]]}}, "values": {"formation_energy_eV_per_atom": -0.242, "energy_above_hull_meV_per_atom": 164, "band_gap_eV": 0.0, "states_at_fermi_level_per_eV_per_atom": 0.63, "unenhanced_sommerfeld_coefficient_mJ_per_K2_per_mol_of_atoms": 1.5, "density_g_per_cm3": 8.16, "volume_Å3_per_atom": 15.5, "magnetic_order_without_4f_moments": "antiferromagnetic", "kind_of_order_is_decided_in_this_method": true, "net_moment_without_4f_moments_μB_per_formula_unit": 0.0, "dimensions_of_bonding": 3, "is_polar": false, "nearest_neighbours_Å": {"Co–Co": 2.47, "Co–Ga": 2.48, "Pr–Co": 2.84}, "neighbours": {"Pr1": "6 Co at 2.84 Å and 12 Ga at 3.40 Å", "Pr2": "12 Co (6 at 3.07 and 6 at 3.27 Å) and 6 Ga at 3.11 Å", "Co1": "4 Co at 2.47 Å, 4 Ga at 2.66 Å and 4 Pr at 3.27 Å", "Co2": "4 Co (2 at 2.47 and 2 at 2.84 Å), 4 Ga at 2.48 Å and 3 Pr (1 at 2.84 and 2 at 3.07 Å)", "Ga": "6 Co (4 at 2.48 and 2 at 2.66 Å), 2 Ga at 2.74 Å and 4 Pr (2 at 3.11 and 2 at 3.40 Å)"}, "lowest_mixture_of_other_formulas": [{"formula": "PrGa2", "space_group": "P6/mmm", "share_of_atoms": 0.5, "formation_energy_eV_per_atom": -0.812, "structure_is_from": "the Materials Project"}, {"formula": "Co", "share_of_atoms": 0.5}], "energy_above_that_mixture_meV_per_atom": 164}, "notes_on_the_results": {"notes": ["Another structure of this formula, one built by analogy with a form of CeCo₃Ga₂, in space group P-62m, lies 22 meV per atom below the crystal. That structure has a formation energy of −0.264 eV per atom and 15.8 Å³ per atom, and is listed with 18 atoms in its primitive cell. On its own mesh of k-points, that structure's gap is zero in r²SCAN."]}, "run_times": {"relaxation_and_ground_state": ["The learned potential PET-OMat, first guess at the structure, which DFT may not use (18 atoms): 9 s on 4 vCPUs (AMD EPYC).", "Our DFT code, r²SCAN single point, 2 runs (18 atoms): 19 s (250 k-points, light settings) and 27 s (54 k-points, spin-polarised) on 4 vCPUs (AMD EPYC).", "Our DFT code, r²SCAN single point, 42 runs (spin-polarised): from 12 s to 95 s (both of those: 18 atoms, 250 k-points, light settings) on 16 vCPUs, summing to 34 min.", "Our DFT code, r²SCAN relaxation, 5 runs (spin-polarised): from 32 s (18 atoms, 160 k-points, 5 steps) to 2.7 min (36 atoms, 5×5×5 k-mesh, 8 steps) on 16 vCPUs (AMD EPYC), summing to 6.6 min.", "Our DFT code, r²SCAN single point with band energies (36 atoms, 252 k-points, bands at 58 k-points, spin-polarised): 94 s on 16 vCPUs (AMD EPYC).", "Together these used 11 vCPU-hours."]}}